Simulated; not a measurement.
{"formula": "LiBaPuO5", "space_group": "C2/c", "property": "refractive index and optical absorption", "method": {"name": "r²SCAN by independent particles, moved to HSE06's gap, without excitons, local fields, phonons or spin–orbit coupling", "program": "dft", "known_error": "We have no test on magnets, and in our tests on 54 other crystals with direct gaps over 1.2 eV, it missed the refractive index measured below the gap by 3% on average."}, "notes": ["In a magnet one shift for all transitions is crude, and those within an ion's own shell, which colour many such crystals, are missing. With Pu, spin–orbit coupling could lower the edge by anything from almost nothing to about 1.2 eV, and no value from this spectrum is corrected for that. If p, d or f levels of Pu form a band edge, spin–orbit coupling mixes them, which can brighten a weak or forbidden transition, though not one that parity forbids, and can shrink the spread between polarisations. r²SCAN misplaces the f levels of Pu, so the transitions from or to them are unreliable.", "Spin–orbit coupling, which is left out, splits a partly filled f shell, and may change the gap and this spectrum markedly.", "The onsets share the error of HSE06's gap. We have no test on such magnets, and in our tests on four magnetic dioxides of actinides HSE06 missed the measured gap by 0.3 eV on average.", "Coordinates of k are in the reciprocal axes of the conventional cell.", "The remaining notes are on the crystal's structure and ground state.", "A partly filled 5f shell has several states in r²SCAN, and a calculation can end in one that is up to 0.1 eV per atom above the lowest, with another gap and another ranking of the magnetic orders.", "r²SCAN puts the filled 5f levels of plutonium too high and the empty ones too low, so the real gap may be much wider than r²SCAN's, as it was by 1.5 to 2 eV in our tests of three dioxides.", "With spin–orbit coupling a gap in r²SCAN is usually too narrow, so it needn't be nearer the real one than the gap without.", "r²SCAN can choose the wrong magnetic order, or give one to a crystal that really has none."], "caution": "The crystal's structure or ground state is in some doubt; see the notes after the results.", "values": {"refractive_index_at_long_wavelengths": 2.07, "electronic_permittivity": 4.28, "refractive_index_at_589_nm": 2.17, "refractive_index_at_589_nm_by_polarisation": {"at 31° from a": 2.15, "along b": 2.16, "at 54° from c": 2.2}, "birefringence_at_long_wavelengths": 0.07, "birefringence_at_589_nm": 0.051, "abbe_number": 13, "onset_of_direct_absorption_at_1_per_μm_eV": 3.36, "onset_above_band_gap_eV": 0.24, "onset_of_direct_absorption_at_10_per_μm_eV": 3.53, "direct_absorption_at_589_nm_per_μm": 0, "efficiency_of_an_ideal_solar_cell_0.5_μm_thick_by_direct_absorption_percent": 2.0}, "structure": {"cell": {"a": 7.117, "b": 9.687, "c": 8.037, "beta": 113.37}, "sites": [["Li", "4e", 0, 0.3034, 0.25], ["Ba", "4e", 0, 0.6679, 0.25], ["Pu", "4a", 0, 0, 0], ["O", "4e", 0, 0.9347, 0.25], ["O", "8f", 0.0863, 0.1881, 0.0864], ["O", "8f", 0.2182, 0.444, 0.4141]], "relaxed_in": "r²SCAN", "starting_structure": "a calculated one from the Alexandria database"}, "ground_state": {"method": "r²SCAN", "program": "dft", "energy_above_hull_meV_per_atom": 33, "magnetic_order": "antiferromagnetic"}, "notes_on_the_results": {"notes": ["Every transition is moved up by 1.32 eV, which makes the least direct gap 3.15 eV, as in HSE06. The band gap in HSE06 is 3.12 eV, and without phonons nothing is absorbed between the two.", "The transition across r²SCAN's least direct gap, at the zone-boundary point k = (0, 1, 0), is forbidden or nearly so: its Kane energy 2|p|²/m is under 0.01 eV. No transition at that point up to 3.0 eV higher has a mean Kane energy of 1 eV.", "Some polarisation reaches 1 per μm at 3.32 eV, and at 3.44 eV all of them do, a spread of 0.13 eV. The first polarisation lies at 20° from c and the last at 35° from a, 82° apart.", "Up to 10 eV, the mean ε₂, smoothed by 0.1 eV, has peaks of 4.4 at 4.1 eV, 4.7 at 7.4 eV and 4.0 at 8.1 eV.", "Sunlight (AM1.5G) offers 1.3 mA/cm² above the band gap of 3.12 eV, of which a film 500 nm thick on a mirror, with no reflection at its front, absorbs 0.8. With only the radiative loss of a perfect absorber with that gap, a film's efficiency would be 2.0%.", "The remaining notes are on the crystal's structure and ground state.", "The ground state's moments on plutonium are the spins alone, without the orbital moments that spin–orbit coupling brings. The real moments on plutonium, and their order, may be quite different, or they may vanish."]}, "run_times": {"this_property": ["HSE06 single point with band energies, 2 runs (16 atoms, 30 k-points, spin-polarised): 5.2 min (bands at 4 k-points) and 7.3 min (bands at 6 k-points) on 16 vCPUs.", "PBEsol+U single point, 2 runs (16 atoms, 12 k-points, spin-polarised): 14 to 15 s each on 4 vCPUs (Intel Xeon).", "PBEsol+U search for the lowest filling of the orbitals (16 atoms, 12 k-points, spin-polarised, light settings): 17 s on 4 vCPUs (Intel Xeon).", "r²SCAN single point with independent-particle optics, 2 runs (16 atoms, 180 k-points, spin-polarised): 88 s (1 k-point for the optics, 59 empty bands) and 10 min (87 empty bands, k·p interpolation between the k-points) on 16 vCPUs.", "Together these used 6.5 vCPU-hours."]}}